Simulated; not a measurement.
{"property": "core-level binding energies and their shifts (XPS)", "surface": "amorphous SiO₂ with 4.1 Si–CH₃ per nm²", "species": "SiH2(NEt2)2 (bis(diethylamino)silane), adsorbed whole. No atom of it is within bonding distance of the surface, and it has no ordinary hydrogen bond.", "structure_from": "r²SCAN+rVV10 in our DFT code relaxed it, after a search with a learned potential. It's the lowest structure found in which the adsorbate stays whole, and its reactions, which may lead lower, weren't searched for. In that functional it lies at -0.72 eV from the clean slab and the free adsorbate.", "series": ["Core levels after adsorption of the disubstituted silanes, SiH2X2, on amorphous SiO₂ with 4.1 Si–CH₃ per nm², changing the group X", "Core levels after adsorption of SiH2(NEt2)2 on the metals, nitrides and oxides that meet in selective deposition, changing the surface", "Core levels after adsorption of SiH2(NEt2)2 on amorphous SiO₂, changing how the surface is ended"], "slab": "The slab was cut from a glass that the learned potential PET-MAD-S 1.6 quenched from the melt, and that r²SCAN+rVV10 relaxed to zero stress. Its lower part is held, and the cut bonds there are capped with H or OH. That potential chose which silanols to condense, and annealed the top, and r²SCAN+rVV10 then chose among several forms. CH₃ took the place of every silanol's OH, and one Si bears two. Here its cell has 54 O, 30 Si, 46 H, 14 C and 2 N in all, on 1.45 nm², which makes 0.69 of the added species per nm². This is one patch of 1.5 nm² of one glass, whose sites differ from each other and from other patches'. It has strained small rings, and hollows about 5 Å deep. Its CH₃ are crowded, so taking one off can also release strain.", "definition": "A binding energy is the energy that takes one electron out of that atom's core shell, with the other electrons relaxed and the nuclei held, as in the main line of an X-ray photoelectron spectrum (XPS). It counts from the clean face's vacuum level, with the substrate's own lines held where they are on the clean face, as spectra are aligned in practice. A measured spectrum counts from the sample's Fermi level, and so lies several eV lower, so it's the distances between the lines here, the substrate's included, that compare with one. A shift is this line less the other, so that a positive one is a higher binding energy. Its initial-state part is the change in the depth of the shell's Kohn–Sham level without a hole, and its final-state part is the rest, which is negative where the hole is better screened. Satellites, multiplets and vibrations are left out.", "method": "Plane-wave PAW DFT in VASP 6.6.1, in r²SCAN, HSE06 and PBEsol, all on that one structure, with a cutoff of 450 eV, real-space projectors, Gaussian smearing of 0.05 eV, the Γ point, and the Coulomb kernel cut off across the vacuum. The PAW files are O, Si_GW, H, C and N_GW. Each energy is the difference of two self-consistent total energies, with and without the hole (ΔSCF). The hole is spherical and has no spin, and the rest of the core is frozen. The runs have no spin. The electron leaves the slab. Our own classical correction turns the thin slab, with a hole in every cell, into a thick solid with one hole. It treats the hole as a charge in a layered dielectric (after Komsa and Pasquarello, Phys. Rev. Lett. 110, 095505, 2013), whose permittivity is the slab's own answer to a field in r²SCAN. With a hole the bands' fillings are held, with few or no empty bands, so VASP's warnings of too few bands and of their order are expected. The energy is minimised until a step gains under 3 meV, or for at most 16 steps (twice, if those still gain over 30), in PBEsol from the ground state's orbitals, and then in each other functional from the last one's. That aims at the state which grows out of the ground state, though where the hole pulls an empty level down, electrons can drift into it. Charges are Bader's, from critic2, and count the hole's own. They're only a rough guide to a shift, since a hole makes its atom's basin swell, and the border between two atoms of one element moves easily. So a species' gain of Bader electrons overstates what the hole draws from the slab, most of all where its atom is bonded to the surface. A bond here is a distance within about 0.4 Å of the sum of two covalent radii.", "scale": "The calculation gives only differences, so each functional is made to match one measured line of each element, which no shift depends on: Si 2p3/2 at 107.1 eV in SiH4 gas (our estimate from the 107.3 eV that Ozaki et al., 2016 give for Si 2p, which we take for the doublet's centre); N 1s at 405.52 eV in NH3 gas (as given by Jana and Herbert, 2023); C 1s at 290.84 eV in CH4 gas (as given by Wang and Chong, 2025); O 1s at 539.9 eV in H2O gas (as given by Ozaki et al., 2016).", "known_errors": "Our lab check was on OH, water and small molecules on oxides, half of them on TiO₂. r²SCAN missed 14 measured shifts between two lines of one element in one sample by 0.30 eV on average, or 11% of their mean size (HSE06 by 0.31 eV and PBEsol by 0.29 eV), and by 1.1 at most, and had the right sign in 14 of the 14 of 0.2 eV or more. It missed 4 distances between lines of unlike elements by 0.34 eV on average, or 0.16% (HSE06 by 0.26 eV and PBEsol by 0.53 eV), and by 0.5 at most. That met our own marks. It had no case like this one, with such a species on this sort of substrate, so these values' errors may be larger. On the molecules by which we chose the PAW files, r²SCAN's shifts differed on average from those of all-electron PySCF, whose whole core relaxes, by 0.18 eV for Si (7%; 6 molecules; 0.11 eV in the final-state part alone), 0.04 eV for N (1%; 8 molecules; 0.02 eV in the final-state part alone), 0.05 eV for C (1%; 10 molecules; 0.03 eV in the final-state part alone) and 0.03 eV for O (2%; 8 molecules; 0.05 eV in the final-state part alone). In tests on a few insulators and semiconductors, a line moved by 0.03 eV on average and 0.16 at most with the holes twice as far apart, at the same coverage (21 holes, in PBEsol); by 0.03 eV on average and 0.10 at most with a thicker slab (9 holes, in PBEsol); by 0.01 eV on average and 0.08 at most with a finer k-mesh (15 holes, in PBEsol); by 0.03 eV on average and 0.13 at most with a cutoff of 600 eV and exact projectors (9 holes, in r²SCAN). Between our thin slabs of one compound, the distance of the substrate's own lines from each other varies by up to about 0.4 eV (0.7 in SrTiO₃). No shift of a surface species from a free molecule was checked against measurements, and such a one also has the error of the face's vacuum level. The lines are for this coverage, and include the field of the species in the other cells. In three PBEsol tests outside metals, a quarter of the coverage moved a line by 0.14 to 0.37 eV, or 14 to 27% of the species' change to the vacuum level. A line also depends on its structure: bonds 0.02 Å shorter moved one molecule's Hf 4f by 0.22 eV.", "substrate": {"about": "Its own lines are of a hole on one atom near the clean slab's middle, which is only 5 Å under its outermost atoms, moved by their initial-state shifts to the mean of that element's atoms there.", "binding_energy_eV": {"Si 2p3/2": {"r²SCAN": 108.09, "HSE06": 108.1, "PBEsol": 107.83}, "O 1s": {"r²SCAN": 537.34, "HSE06": 537.28, "PBEsol": 537.31}}, "standard_deviation_of_those_atoms'_levels_in_r²SCAN_eV": {"Si": 0.22, "O": 0.18}, "electronic_permittivity_in_the_slab's_middle_in_r²SCAN": 2.3, "change_of_the_vacuum_level_from_the_clean_face's_in_r²SCAN_eV": 0.23}, "lines": [{"line": "Si 2p3/2", "atom": "Si1", "which_is": "Si in SiH2(NEt2)2 (which has no bond to the surface), bonded to 2 H and 2 N", "atoms_like_it_with_itself": 1, "bond_lengths_ang": {"H": [1.49, 1.49], "N": [1.71, 1.72]}, "height_over_the_clean_face's_outermost_heavy_atom_ang": 2.0, "binding_energy_eV": {"r²SCAN": 105.34, "HSE06": 105.39, "PBEsol": 105.24}, "shifts": [{"from": "the substrate's own line", "eV": {"r²SCAN": -2.75, "HSE06": -2.72, "PBEsol": -2.59}, "initial-state_part_in_r²SCAN_eV": -2.44, "final-state_part_in_r²SCAN_eV": -0.31}, {"from": "free SiH2(NEt2)2's Si bonded to 2 H and 2 N", "eV": {"r²SCAN": -0.78, "HSE06": -0.77, "PBEsol": -0.82}, "initial-state_part_in_r²SCAN_eV": -0.21, "final-state_part_in_r²SCAN_eV": -0.57}], "in_r²SCAN": {"bader_charge_without_and_with_the_hole_e": [2.87, 2.43], "species'_gain_of_bader_electrons_with_the_hole": 0.05, "correction_for_the_hole's_images_already_included_eV": 2.55}}, {"line": "N 1s", "atom": "N2", "which_is": "N in SiH2(NEt2)2 (which has no bond to the surface), bonded to 2 C and Si", "atoms_like_it_with_itself": 2, "bond_lengths_ang": {"C": [1.46, 1.46], "Si": [1.71]}, "height_over_the_clean_face's_outermost_heavy_atom_ang": 0.8, "binding_energy_eV": {"r²SCAN": 402.6, "HSE06": 402.61, "PBEsol": 402.72}, "shifts": [{"from": "free SiH2(NEt2)2's N bonded to 2 C and Si", "eV": {"r²SCAN": -0.94, "HSE06": -0.96, "PBEsol": -0.99}, "initial-state_part_in_r²SCAN_eV": -0.27, "final-state_part_in_r²SCAN_eV": -0.67}], "in_r²SCAN": {"bader_charge_without_and_with_the_hole_e": [-1.58, -1.34], "species'_gain_of_bader_electrons_with_the_hole": 0.05, "range_of_the_like_atoms'_initial-state_shifts_from_this_one_eV": [0.0, 0.08], "correction_for_the_hole's_images_already_included_eV": 2.46}}, {"line": "C 1s", "atom": "C3", "which_is": "C in SiH2(NEt2)2 (which has no bond to the surface), bonded to 2 H, N and C", "atoms_like_it_with_itself": 4, "bond_lengths_ang": {"H": [1.1, 1.1], "N": [1.46], "C": [1.52]}, "height_over_the_clean_face's_outermost_heavy_atom_ang": -0.6, "binding_energy_eV": {"r²SCAN": 290.02, "HSE06": 290.05, "PBEsol": 289.99}, "shifts": [{"from": "free SiH2(NEt2)2's C bonded to 2 H, N and C", "eV": {"r²SCAN": -1.14, "HSE06": -1.15, "PBEsol": -1.19}, "initial-state_part_in_r²SCAN_eV": -0.28, "final-state_part_in_r²SCAN_eV": -0.86}], "in_r²SCAN": {"bader_charge_without_and_with_the_hole_e": [0.43, -0.71], "species'_gain_of_bader_electrons_with_the_hole": 0.05, "range_of_the_like_atoms'_initial-state_shifts_from_this_one_eV": [-0.15, 0.09], "correction_for_the_hole's_images_already_included_eV": 2.37}}, {"line": "C 1s", "atom": "C4", "which_is": "C in SiH2(NEt2)2 (which has no bond to the surface), bonded to 3 H and C", "atoms_like_it_with_itself": 4, "bond_lengths_ang": {"H": [1.09, 1.09, 1.09], "C": [1.52]}, "height_over_the_clean_face's_outermost_heavy_atom_ang": 0.9, "binding_energy_eV": {"r²SCAN": 289.1, "HSE06": 289.11, "PBEsol": 289.08}, "shifts": [{"from": "free SiH2(NEt2)2's C bonded to 3 H and C", "eV": {"r²SCAN": -1.1, "HSE06": -1.1, "PBEsol": -1.14}, "initial-state_part_in_r²SCAN_eV": -0.44, "final-state_part_in_r²SCAN_eV": -0.66}], "in_r²SCAN": {"bader_charge_without_and_with_the_hole_e": [0.12, -1.07], "species'_gain_of_bader_electrons_with_the_hole": 0.05, "range_of_the_like_atoms'_initial-state_shifts_from_this_one_eV": [0.0, 0.34], "correction_for_the_hole's_images_already_included_eV": 2.46}}], "agreement_of_the_functionals": {"shifts_whose_sign_they_agree_on": 5, "shifts_whose_sign_they_disagree_on": 0, "their_mean_span": "0.07 eV, or 5% of the shifts' mean size"}, "clean_face's_top_atoms'_binding_energies_in_r²SCAN_eV": ["C bonded to 3 H and Si, 0.7 Å deep: 289.31", "Si bonded to 3 O and C, 1.6 Å deep: 107.43", "Si bonded to 2 O and 2 C, 1.8 Å deep: 106.66", "Si bonded to 4 O, 2.1 Å deep: 108.08"], "structure": {"about": "In Å, with z along the outward normal. The atoms with lines are numbered, and the rest of the species and the slab's nearest atoms follow.", "cell_ang": [[12.048, 0.0, 0.0], [-0.184, 12.041, 0.0], [0.0, 0.0, 25.0]], "atoms": ["Si1 0.00 0.00 0.00", "N2 0.44 -1.05 -1.28", "C3 0.13 -0.72 -2.66", "C4 0.32 -3.54 -1.09", "H -1.45 0.35 -0.02", "H 0.34 -0.79 1.22", "C 1.19 -2.29 -1.08", "C 1.29 -0.05 -3.40", "H -0.43 -3.49 -0.29", "H -0.21 -3.64 -2.04", "H 0.92 -4.44 -0.96", "H 1.71 -2.23 -0.12", "H 1.96 -2.38 -1.85", "H -0.16 -1.62 -3.21", "H -0.74 -0.06 -2.68", "H 2.13 -0.73 -3.49", "H 1.60 0.86 -2.87", "H 0.99 0.23 -4.42", "C 0.56 3.79 -1.05", "C 0.15 2.82 0.06", "N 0.79 1.52 -0.03", "C 2.25 1.52 0.03", "C 2.82 2.12 1.31", "H 0.44 3.33 -2.04", "H 1.61 4.09 -0.95", "H -0.04 4.70 -1.01", "H 0.34 3.29 1.03", "H -0.93 2.65 0.01", "H 2.58 0.48 -0.06", "H 2.67 2.05 -0.84", "H 2.59 3.18 1.40", "H 2.42 1.61 2.19", "H 3.91 2.02 1.32", "H -2.72 1.02 -2.57", "H -1.56 2.27 -2.13", "H 3.71 -0.26 -1.93", "H -2.14 -2.65 -2.66", "H 4.87 2.54 -1.72", "H 3.83 1.94 -3.03", "O 3.74 -2.74 -3.56", "O -0.87 1.20 -5.81", "H -3.11 2.19 -1.31", "O -0.03 -5.86 -3.62", "C 4.61 2.67 -2.78", "O 4.57 -0.68 -4.94", "C -2.62 2.06 -2.28", "O -0.37 -8.24 -4.69", "Si 4.88 -1.60 -3.59", "O -0.52 -1.43 -6.28", "O 2.26 -4.77 -3.54", "C 4.71 -0.69 -2.00", "O 0.48 -3.77 -5.23", "H 4.18 3.67 -2.90", "H 4.80 -1.44 -1.21", "H -3.37 -1.59 -1.99", "Si 1.07 -5.13 -4.56", "C -3.21 -2.56 -2.45"]}, "run_times": ["the ground state of a slab in VASP, in PBEsol and then r²SCAN and then HSE06, with its answer to a field (146 atoms): 1,654 s on 16 vCPUs (AMD EPYC).", "a core hole of a slab in VASP, in PBEsol and then r²SCAN and then HSE06, 4 runs (146 atoms): 674 to 761 s each on 16 vCPUs (AMD EPYC, Intel Xeon)."]}